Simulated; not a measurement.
{"formula": "MoTeS", "space_group": "R3m", "property": "band gap", "method": {"name": "HSE06, without phonons or spin–orbit coupling, but for the values that name the coupling", "program": "dft"}, "notes": ["HSE06's band edges were sought on its k-mesh, at points where the ground state's bands lie at or near their edges, and where its own levels pointed to a narrower gap. So a place that symmetry doesn't fix is usually taken from those bands, and is only rough.", "The change that spin–orbit coupling makes to the gap is from HSE06 made self-consistent with it.", "Coordinates of k are in the reciprocal axes of the conventional cell."], "structure": {"cell": {"a": 3.355, "c": 19.643}, "sites": [["Mo", "3a", 0, 0, 0], ["Te", "3a", 0, 0, 0.4298], ["S", "3a", 0, 0, 0.2588]], "relaxed_in": "r²SCAN+rVV10", "starting_structure": "a calculated one from the Open Quantum Materials Database"}, "values": {"band_gap_eV": 0.94, "gap_type": "indirect", "valence_top_at": "zone-boundary point k = (0, 0, 1.5)", "conduction_bottom_at": "near k = (0.2, 0.2, 0)", "least_direct_gap_eV": 1.84, "least_direct_gap_at": "near k = (0.33, 0.34, 0.5)", "band_gap_with_spin_orbit_eV": 0.92, "least_direct_gap_with_spin_orbit_eV": 1.67}, "ground_state": {"method": "r²SCAN+rVV10", "program": "dft", "energy_above_hull_meV_per_atom": 56, "band_gap_eV": 0.6, "band_gap_with_spin_orbit_eV": 0.59, "magnetic_order": "none"}, "notes_on_the_results": {"on_the_method": {"known_error": "In our tests on 27 semiconductors to which it gave under 1 eV, HSE06 missed the measured gap by 0.2 eV on average."}}, "run_times": {"this_property": ["HSE06 single point with band energies, 2 runs (3 atoms): 7 s (50 k-points, bands at 1 k-point) and 14 s (256 k-points, bands at 4 k-points) on 16 vCPUs (AMD EPYC).", "HSE06 single point (3 atoms, 256 k-points): 16 s on 16 vCPUs (AMD EPYC).", "HSE06+SOC single point with band energies (3 atoms, 50 k-points, bands at 1 k-point): 25 s on 16 vCPUs (AMD EPYC).", "Together these used 17 vCPU-minutes."]}}